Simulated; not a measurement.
{"formula": "Rb4Ce3VS8", "space_group": "R-3m", "property": "band gap", "method": {"name": "HSE06, without phonons or spin–orbit coupling", "program": "dft", "known_error": "In our tests on 44 magnetic insulators of 3d metals, HSE06 missed the measured gap, mostly an edge of absorption, by 0.7 eV on average, and was usually too wide."}, "notes": ["Whether the gap is direct is left open, since the calculated cell is nearly 4 copies of a smaller one, whose bands it folds together.", "HSE06 can open a false gap in a magnetic chalcogenide, pnictide or intermetallic compound of V, Cr, Fe, Co or Ni that is really a metal, or make a real gap far too wide: in one of our tests three times the measured one.", "The remaining notes are on the crystal's structure and ground state.", "r²SCAN leaves the 4f electron of trivalent Ce at the Fermi level, which can make an insulator a metal. A partly filled 4f shell has several states in r²SCAN, and a calculation can end in one that is up to 0.1 eV per atom above the lowest.", "Without a U, r²SCAN+rVV10 can turn an insulating sulfide or selenide with moments into a metal, as r²SCAN did GaV₄S₈ in our tests, though most such metals had no gap in HSE06 either.", "r²SCAN+rVV10 can give a metal moments that are too large, or that the real one lacks, and can choose the wrong order."], "caution": "The crystal's structure or ground state is in some doubt; see the notes after the results.", "structure": {"cell": {"a": 8.163, "c": 22.811}, "sites": [["Rb", "3a", 0, 0, 0], ["Rb", "9e", 0.5, 0, 0], ["Ce", "9d", 0.5, 0, 0.5], ["V", "3b", 0, 0, 0.5], ["S", "6c", 0, 0, 0.234], ["S", "18h", 0.1592, 0.8408, 0.5635]], "relaxed_in": "r²SCAN+rVV10", "starting_structure": "a calculated one from the Alexandria database"}, "values": {"band_gap_eV": 1.39, "gap_type": null, "least_direct_gap_eV": null}, "ground_state": {"method": "r²SCAN+rVV10", "program": "dft", "energy_above_hull_meV_per_atom": 60, "band_gap_eV": 0.0, "magnetic_order": "ferromagnetic", "kind_of_order_is_decided_in_this_method": false}, "notes_on_the_results": {"notes": ["The structure was relaxed as a metal's, since r²SCAN+rVV10 leaves it no gap.", "The remaining notes are on the crystal's structure and ground state.", "The magnetic order is undecided, since an order that lay near or below parallel spins in rougher runs has no final run on this structure.", "The ground state's Fermi level lies less than 0.1 eV below a gap of about 0.7 eV, with 1 hole between them for every 16 atoms."]}, "run_times": {"this_property": ["HSE06 single point with band energies (16 atoms, 36 k-points, bands at 7 k-points, spin-polarised): 14 min on 32 vCPUs (Intel Xeon)."]}}